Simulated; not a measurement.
{"formula": "Bi2WO6", "space_group": "Pca2_1", "property": "Seebeck coefficient against doping and temperature", "of": {"carriers": "electrons"}, "method": {"name": "Boltzmann equation at a constant relaxation time, on r²SCAN's bands with spin–orbit coupling", "program": "The DFT code and BoltzTraP2 26.3.1", "known_error": "In our only tests with gaps over 1 eV in r²SCAN, on three oxides and TiCoSb, whose gaps reach 2.2 eV, it fell short of all 14 measured coefficients, typically by a third. Our checks add no k-points between the lines that a note describes, so a value can occasionally be off by several times what they show, above all where many bands cross near an edge, as in a supercell."}, "notes": ["Each mass is that of one parabolic band with as many electrons and the same conductivity or Seebeck coefficient.", "While one sign of carrier conducts, the coefficient depends on how the relaxation time changes with energy, and not on its length. The second set of values has scattering in proportion to the density of states, which in doped crystals missed measurements by more, nearly always falling short, and sometimes had the wrong sign.", "The highest power factor is sought among the dopings of 10¹⁷ to 10²¹ per cm³ that give the coefficient the carriers' own sign, and leave the Fermi level within 0.5 eV of the gap.", "Doping only moves the Fermi level in the static crystal's bands, which is crude at 10²¹ per cm³. Phonon drag and polarons are left out, and whether the crystal can be so doped or so heated isn't calculated."], "caution": "Some of these results are doubtful; see the notes after them.", "values": {"net_doping_per_cm3": [1e+18, 1e+19, 1e+20, 1e+21], "seebeck_coefficient_microvolt_per_K": {"300 K": [-543, -346, -160, -37], "600 K": [-625, -427, -233, -69], "900 K": [-670, -472, -276, -95]}, "seebeck_coefficient_with_scattering_by_density_of_states_microvolt_per_K": {"300 K": [-496, -300, -127, -35], "600 K": [-591, -394, -205, -63], "900 K": [-644, -446, -252, -82]}, "seebeck_coefficient_by_axis_microvolt_per_K": {"a": {"300 K": [-538, -340, -153, -39], "600 K": [-622, -424, -231, -73], "900 K": [-670, -472, -276, -97]}, "b": {"300 K": [-467, -272, -108, -45], "600 K": [-583, -387, -205, -103], "900 K": [-682, -485, -300, -203]}, "c": {"300 K": [-548, -351, -165, -35], "600 K": [-628, -430, -235, -67], "900 K": [-670, -472, -276, -94]}}, "conductivity_over_relaxation_time_1e18_per_ohm_m_s": {"300 K": [0.025, 0.25, 2.4, 19], "600 K": [0.023, 0.22, 2.2, 19], "900 K": [0.021, 0.21, 2.1, 19]}, "conductivity_over_relaxation_time_by_axis_1e18_per_ohm_m_s": {"a": {"300 K": [0.028, 0.28, 2.6, 20], "600 K": [0.024, 0.24, 2.3, 20], "900 K": [0.022, 0.22, 2.2, 20]}, "b": {"300 K": [0.00065, 0.0061, 0.038, 0.21], "600 K": [0.00035, 0.0035, 0.03, 0.23], "900 K": [0.0003, 0.003, 0.028, 0.3]}, "c": {"300 K": [0.047, 0.47, 4.5, 37], "600 K": [0.043, 0.43, 4.2, 37], "900 K": [0.04, 0.4, 4.0, 36]}}, "fermi_level_above_the_conduction_band_bottom_eV": {"300 K": [-0.1, -0.04, 0.04, 0.23], "600 K": [-0.26, -0.14, 0.0, 0.23], "900 K": [-0.43, -0.25, -0.06, 0.22]}, "conductivity_mass_in_electron_masses": {"300 K": [1.1, 1.1, 1.2, 1.5], "600 K": [1.3, 1.3, 1.3, 1.5], "900 K": [1.3, 1.3, 1.4, 1.5]}, "seebeck_mass_in_electron_masses": {"300 K": [1.5, 1.5, 1.4, 1.2], "600 K": [1.4, 1.4, 1.4, 1.2], "900 K": [1.3, 1.3, 1.3, 1.1]}, "highest_power_factor_over_relaxation_time_1e10_W_per_m_K2_s": {"300 K": 6.2, "600 K": 14, "900 K": 21}, "doping_at_that_power_factor_per_cm3": {"300 K": 1e+20, "600 K": 3e+20, "900 K": 4e+20}, "seebeck_coefficient_at_that_power_factor_microvolt_per_K": {"300 K": -157, "600 K": -158, "900 K": -164}, "gap_of_these_bands_eV": 2.5}, "structure": {"cell": {"a": 5.48, "b": 16.569, "c": 5.5}, "sites": [["Bi", "4a", 0.0228, 0.0768, 0], ["Bi", "4a", 0.0242, 0.5768, 0.4917], ["W", "4a", -0.0042, 0.7503, 0.0297], ["O", "4a", 0.0701, 0.1422, 0.6092], ["O", "4a", 0.0755, 0.643, 0.0977], ["O", "4a", 0.2149, 0.7694, 0.7952], ["O", "4a", 0.2283, 0.2688, 0.8498], ["O", "4a", 0.2356, 1.0003, 0.2863], ["O", "4a", 0.2352, 0.5005, 0.7766]], "relaxed_in": "r²SCAN", "starting_structure": "a measured one from the Crystallography Open Database"}, "ground_state": {"method": "r²SCAN", "program": "dft", "energy_above_hull_meV_per_atom": 0, "magnetic_order": "none"}, "notes_on_the_results": {"notes": ["The bands have a gap of 2.50 eV, against a gap of 2.57 eV without spin–orbit coupling.", "The sums count the calculated bands' states within 1.2 eV of the band edges, with BoltzTraP2's limit on the Fermi function's argument (fd._FD_XMAX) set to 60. For the second set, our script finds the mean squared velocity at each energy in bins of 0.005 meV, on up to eight randomly shifted k-meshes.", "BoltzTraP2 interpolated the bands from 540 k-points that symmetry leaves distinct, and misses further points near the edges by about 1 meV. The crystal's lattice planes lie up to 16.6 Å apart, so each k-point near a band edge was put on a line of 16 across the zone, at right angles to those planes. As a check, the sums were repeated with lines of half as many, and with a Fourier series that is smoother from one line to the next, each time with other random shifts. That changes the given tables of Seebeck coefficients and conductivities by 4% or less, with a coefficient's size taken as at least 86 μV/K and at most 500.", "The values without an axis are for grains of all orientations side by side. It can conduct under 5% as well along b as it does at best, so the coefficient there is of little use.", "The remaining notes are on the crystal's structure and ground state.", "Without spin–orbit coupling, a wide gap in r²SCAN of an oxide of Bi is typically within about 10% of the measured edge of absorption."]}, "run_times": {"this_property": ["r²SCAN+SOC single point with band energies, 3 runs (36 atoms, 18 k-points): from 76 s (bands at 27 k-points) to 2.9 min (bands at 68 k-points) on 16 vCPUs (AMD EPYC), summing to 6.6 min.", "r²SCAN+SOC single point with band energies, 4 runs (36 atoms, 18 k-points): from 4.3 min to 11 min (both of those: bands at 100 k-points) on 16 vCPUs (Intel Xeon), summing to 29 min.", "BoltzTraP2, band interpolation and Boltzmann transport, 3 runs (36 atoms, 50 bands): from 47 s (288 irreducible k-points) to 81 s (540 irreducible k-points) on 4 vCPUs (Intel Xeon), summing to 3.4 min.", "Together these used 9.6 vCPU-hours."]}}